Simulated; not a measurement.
{"film": "amorphous In–Ga–Zn oxide (In:Ga:Zn = 5:1:6)", "defect": "an oxygen vacancy", "method": "Plane-wave PAW DFT in VASP 6.6.1, with the potentials In_d, Ga_d_GW, Zn, O and H, at 450 eV, in a periodic amorphous cell of about 72 metal atoms, made self-consistent at the one k-point (¼, ¼, ¼). Each run begins with a rough one in PBEsol, which in a charged cell gives a BRMIX warning, as it starts from neutral atoms. Every run is a single point at a structure that r²SCAN relaxed in our DFT code, in a cell that a learned potential had quenched. A defect's structure is a minimum from a search about one site. It needn't be the lowest there, nor its charge the stable one. The cell has one defect for about 100 O, and a uniform background cancels any charge. Its O are matched to the perfect film's by the least movement, which also names any vacant site, and a distance from the defect is from the nearest of that site and its H. r²SCAN and LAK are meta-GGAs, and HSE06 is a screened hybrid. A shift is a core electron's binding energy, as XPS sees it, less its element's mean in the perfect cell. An initial-state shift has no hole, and is that of the depth of r²SCAN's 1s level, for the metals too. A shift with the hole comes from the cost in total energy of taking an electron from one atom's O 1s, In 3d, Ga 2p or Zn 2p shell and out of the cell, while the valence electrons relax, without spin, and the atoms and the other core electrons are held. That cost less the 1s level's depth is set against its mean over eight O, or two atoms of that metal, drawn at random from the perfect cell, and the difference is added to the initial-state shift. A defect's cell is aligned with the perfect one on the levels of the half of the atoms that lie furthest from the defect. The atoms described are any hydroxyl's O, the nearest metal to any H on metal and, where electrons are trapped, the nearby metal or pair of metals whose spheres gain most s electrons in r²SCAN. Beside an H, those must also match the metals that hold the electrons in our DFT code. If that leaves no O or no metal, the most changed one is added, which is that within 4 Å whose 1s level the defect moves most, up or down. In, Ga and Zn count as bonded to O within 2.65, 2.35 and 2.5 Å, and to H within 2.45, 2.2 and 2.25, and H to O within 1.3.", "film's_making": "The film is modelled by 7 cubic, periodic and stoichiometric cells of 162 atoms, with no surface and no hydrogen of their own. A learned potential cooled each from a melt, at 10 K/ps from 1,900 to 700 K, at no pressure. 1 more of this film's cells was dropped for beginning to crystallise. r²SCAN relaxed the cells to zero pressure, though a cube keeps a shear stress of about 1 GPa, and aged them: it put a vacancy (neutral, and +2) or a proton at each O, or a hydride beside each metal atom, relaxed, undid that and relaxed again, and kept any form that was over 0.04 eV lower with no O–O or metal–metal bond. A wider search can still find lower ones. A sputtered or ALD film isn't made so, and its structure may differ.", "known_errors": "An initial-state shift can have the wrong sign beside a defect: in our first 450 or so defects, r²SCAN's hole added 0.4 to 1.0 eV at a hydroxyl, and took 0.3 to 1.0 eV from a metal with trapped electrons, 0.2 ± 0.1 from a hydride's metal and 0.1 ± 0.2 from an O beside a vacancy. Beside a charged defect that was alone, with no free carriers, the shifts would be roughly 0.2 eV higher for each positive charge and lower for each negative one, which can be 100% of them, and that isn't added. The few drawn atoms leave the zero of the shifts with a hole unsure by about 0.04 eV, or 8% of a shift of 0.5 eV. In five defects' cells, a cutoff of 600 eV or four k-points moved r²SCAN's shifts by at most 0.01 eV, or 2% of their mean size. Between gases, such shifts were within about 5% of those of PySCF with all electrons, though each metal had only two or three gases. No larger cell was tried, and no second code has repeated a film.", "lab_check": "Against hydroxyls' measured O 1s shifts in eight crystalline hydroxides and oxyhydroxides, r²SCAN's were 14% (0.16 eV) off on average, mostly too small, which passes our bar of 25%. LAK's and HSE06's were 12% off. In amorphous InGaZnO₄, ZnGa₂O₄ and ZnAl₂O₄, seven separations of O 1s from a metal's line, less the same in that metal's own oxide, were 92% (0.23 eV) off in r²SCAN, which misses that bar, though the sources themselves scatter by 0.1 to 0.3 eV. The shifts of metal–metal bonds in GaSe and InSe had the right sign and were 33% too small, but are too few for a test. No shift at a vacancy or a hydride was checked.", "series": "XPS shifts: oxygen vacancies in amorphous In–Ga–Zn oxide (In:Ga:Zn = 5:1:6)", "cell": {"name": "cell 4, site 81", "atoms_with_no_defect": "In30 Ga6 Zn36 O90", "side_Å": 12.75, "film's_density_g/cm³": 6.14}, "charge": "+2", "metals_about_the_vacant_site_in_the_perfect_film": "In2Zn2", "atoms_within_4_Å_of_the_defect_or_described_below,_by_their_numbers_in_this_cell,_xyz_in_Å": "the vacant site: 0.00 0.00 0.00; O 146: -1.04 0.80 -1.21; In 1: 1.19 -1.72 1.31; O 120: 1.58 0.20 1.98; Zn 43: -1.23 2.24 0.09; Zn 64: 1.80 1.80 0.58; Zn 62: -1.97 -0.31 1.69; In 20: 0.56 0.58 -2.55; O 104: 1.88 1.81 -1.39; O 92: -0.64 -2.70 1.35; O 109: 1.09 -1.53 -2.56; O 147: 2.59 -1.91 -0.21; O 74: 0.40 3.13 0.78; O 103: -2.51 1.59 1.44; O 145: -1.02 -0.64 3.26; Zn 71: 0.43 0.66 3.53; O 96: -3.37 -1.13 0.72; In 12: -2.70 0.39 -2.44; Zn 48: 3.61 -0.31 -0.82; O 100: -1.09 -0.46 -3.68; O 82: 3.67 1.09 0.72", "about_this_form": ["A wider search in r²SCAN has since found a lower form at this site and charge."], "atoms": [{"line": "O 1s of atom 120", "is": "the most changed O within 4 Å", "neighbours_(and_how_many_O_each_metal_has)": "Zn at 1.98 Å (4 O), In at 2.07 Å (4 O), Zn at 2.09 Å (4 O), Zn at 2.13 Å (4 O)", "from_the_defect_Å": 2.54, "in_the_perfect_film": "Zn at 1.95 Å (4 O), Zn at 1.95 Å (4 O), In at 2.12 Å (5 O), Zn at 2.14 Å (5 O)", "moved_from_there_Å": 0.25, "initial-state_shift_in_r²SCAN_eV": 0.79, "of_which_the_change_from_the_perfect_film_eV": 0.66, "shift_with_the_hole_eV": {"r²SCAN": 0.69, "LAK": 0.71, "HSE06": 0.74}}, {"line": "Zn 2p of atom 62", "is": "the most changed metal within 4 Å", "neighbours": "O at 1.87, 1.89 and 1.99 Å; nearest metal Zn at 2.66 Å", "from_the_defect_Å": 2.62, "in_the_perfect_film": "O at 1.98, 1.99, 2.02 and 2.08 Å; nearest metal Zn at 2.78 Å", "moved_from_there_Å": 0.6, "initial-state_shift_in_r²SCAN_eV": 1.05, "of_which_the_change_from_the_perfect_film_eV": 0.89, "shift_with_the_hole_eV": {"r²SCAN": 0.9, "LAK": 0.91, "HSE06": 0.96}}], "other_atoms_within_4_Å": {"columns": "the atom (and its neighbours), its distance from the defect in Å, its initial-state shift in r²SCAN, and the change in that from the perfect film, in eV", "rows": ["O 146 (In2Zn, was In2Zn2) 1.79 0.10 0.06", "In 1 (4 O, was 5 O) 2.47 0.97 0.68", "Zn 43 (4 O) 2.56 -0.06 0.06", "Zn 64 (4 O, was 5 O) 2.61 0.60 0.50", "In 20 (5 O, was 6 O) 2.67 0.25 0.08", "O 104 (InGaZn) 2.95 0.19 0.28", "O 92 (In3) 3.08 0.38 0.39", "O 109 (In4) 3.18 0.01 0.04", "O 147 (In2Zn2) 3.23 0.37 0.17", "O 74 (InZn3) 3.25 0.14 0.33", "O 103 (Zn4) 3.30 0.36 0.27", "O 145 (InZn3) 3.48 0.67 0.38", "Zn 71 (4 O) 3.61 -0.01 0.16", "O 96 (InZn3) 3.63 0.51 0.22", "In 12 (5 O) 3.66 0.05 0.07", "Zn 48 (4 O) 3.71 0.35 0.14", "O 100 (In3Ga) 3.86 0.14 0.06", "O 82 (InZn3) 3.89 0.52 0.36"]}, "initial-state_shifts_in_r²SCAN_of_the_cell's_89_O": {"mean_change_from_the_perfect_film_of_the_12_within_4_Å_eV": 0.27, "greatest_eV": {"here": 0.95, "at_the_same_sites_in_the_perfect_film": 1.01}, "number_over_+0.8_eV": {"here": 2, "at_the_same_sites_in_the_perfect_film": 1}}, "rough_addition_to_the_shifts_beside_the_defect_if_it_were_alone,_with_no_background_or_free_carriers,_as_a_point_charge_in_the_film's_calculated_static_permittivity_eV": 0.39, "mean_seconds_for_one_hole_on_16_vCPUs,_with_the_last_two_starting_from_r²SCAN's_orbitals": {"the start in PBEsol": 258, "r²SCAN": 405, "LAK": 478, "HSE06": 2568}, "run_times": ["r²SCAN ground state, with core levels and field gradients, in VASP, 2 runs (161 to 162 atoms): 558 to 647 s each on 16 vCPUs (AMD EPYC).", "single points with a core hole in r²SCAN, then LAK, then HSE06, in VASP, 2 runs (161 atoms): 3,700 to 3,721 s each on 16 vCPUs (AMD EPYC).", "LAK ground state, with core levels and field gradients, in VASP (161 atoms): 802 s on 16 vCPUs (AMD EPYC).", "HSE06 ground state, with core levels and field gradients, in VASP (161 atoms): 2,319 s on 16 vCPUs (AMD EPYC)."]}